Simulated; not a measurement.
{"formula": "CuPdP2O7", "space_group": "C2/c", "property": "Bader charges", "method": {"name": "r²SCAN+U (U = 3 eV on Cu), with Bader's analysis of the density", "program": "our DFT code", "known_error": "In our tests on over 100 crystals, our DFT code's and VASP's mean charges of an element differed by 0.01 e in the median, and by about 0.3 e at most, in perchlorates, where our DFT code's match a calculation with all the electrons."}, "notes": ["Sites are numbered by element in the order of the structure's list, and are given only where an element's atoms differ by 0.05 e or more.", "A Bader charge is not an oxidation state: in a salt it's usually smaller, and in an alloy it also counts how the atoms share the space.", "Our own script averages the atoms' charges, and gives any maximum of the density on a bond between two like atoms of a non-metal or metalloid to those atoms.", "The remaining notes are on the crystal's structure and ground state.", "In our tests on ten oxides and oxychlorides of divalent Cu, the gap in r²SCAN with a U missed measured ones by 0.4 eV on average, and was from 1.0 too narrow to 0.4 too wide.", "r²SCAN+U can choose the wrong magnetic order, or give one to a crystal that really has none.", "Where Cu is beyond divalent, the gap and the moments can be false: r²SCAN with a U gave both to LaCuO₃, whose films are paramagnetic metals (Wang et al., arXiv:2504.07369, 2025)."], "caution": "The crystal's structure or ground state is in some doubt; see the notes after the results.", "values": {"mean_charges_e": {"Cu": 1.35, "Pd": 1.04, "P": 3.87, "O": -1.45}, "charges_of_unlike_sites_e": {"O1": -1.61, "O2": -1.37, "O3": -1.42, "O4": -1.47}, "mean_basin_volumes_Å3": {"Cu": 10.7, "Pd": 17.9, "P": 2.8, "O": 14.3}}, "structure": {"cell": {"a": 12.959, "b": 5.145, "c": 8.156, "beta": 99.4}, "sites": [["Cu", "4c", 0.25, 0.25, 0], ["Pd", "4a", 0, 0, 0], ["P", "8f", 0.1114, 0.3716, 0.2657], ["O", "4e", 0, 0.5137, 0.25], ["O", "8f", 0.1126, 0.265, 0.0872], ["O", "8f", 0.1154, 0.159, 0.3957], ["O", "8f", 0.1941, 0.4238, 0.8006]], "relaxed_in": "r²SCAN+U (U = 3 eV on Cu)", "starting_structure": "a guess, made by putting other elements into another crystal's structure, and relaxing or resizing it with learned potentials"}, "ground_state": {"method": "r²SCAN+U", "program": "our DFT code", "energy_above_hull_meV_per_atom": 0, "magnetic_order": "ferromagnetic", "kind_of_order_is_decided_in_this_method": false}, "notes_on_the_results": {"notes": ["The remaining notes are on the crystal's structure and ground state.", "The magnetic order is undecided, since the lowest states are too close to rank with confidence.", "The gap depends on the order: in r²SCAN+U and on the same k-points, another state, with opposed spins and no net moment, has a gap that is 0.16 eV wider."]}, "run_times": {"this_property": ["Our DFT code, r²SCAN+U single point with Bader charges (22 atoms, 160 k-points, spin-polarised): 44 s on 16 vCPUs (AMD EPYC)."]}}